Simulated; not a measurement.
{"formula": "Nb3InSn", "space_group": "P2_1/m", "property": "relaxed structure and formation energy", "method": {"name": "r²SCAN", "program": "dft", "known_error": "On alloys and other crystals with few anions or none in our tests, it missed measured formation enthalpies by 0.05 eV per atom and volumes by 1.5% on average. Its competing phases and elements may have used any of our builds. Put on one zero, their energies agreed within 0.13 meV per atom in nine of ten, but about one magnetic run in fifty ended in another state."}, "notes": ["A learned potential took the relaxation's first steps, and DFT finished it. No distortion of lower symmetry was looked for, except any that an order of spins or orbitals brings, so the crystal may be unstable against one.", "The values with spin–orbit coupling rest on a further run, with no atom moved. All the others leave it out.", "The hull is built from a list of measured and predicted phases of these elements, in the same method. Most of those were relaxed by a learned potential and then loosely by DFT, which in a few left the potential's cell as it was.", "In our tests the cohesive energies of 22 transition metals missed by 0.4 eV per atom on average, and a compound carries its elements' errors in proportion.", "The states at the Fermi level are averaged over about 0.1 eV.", "A label such as Nb1 counts that element's sites, in the structure's order.", "The formation energy is relative to bcc Nb, tetragonal In and grey Sn.", "Our list of phases has no other structure of this formula, so none was compared.", "r²SCAN puts grey tin, the reference for Sn, about 0.1 eV per atom too far below white tin, the metal (against the real difference in Mehl et al., arXiv:2010.07168). So a metal's formation energy can be about 0.1 eV too high for each Sn atom, as our fit to measured intermetallics also finds, with a wide scatter. That changes its energy above the hull only where elemental Sn is a competing phase."], "structure": {"cell": {"a": 7.164, "b": 3.651, "c": 7.419, "beta": 93.9}, "sites": [["Nb", "2e", 0.0298, 0.25, 0.1503], ["Nb", "2e", 0.254, 0.25, 0.7538], ["Nb", "2e", 0.4673, 0.25, 0.3499], ["In", "2e", 0.8431, 0.25, 0.5504], ["Sn", "2e", 0.6674, 0.25, 0.9396]], "relaxed_in": "r²SCAN", "before_relaxation": {"source": "a calculated one from the Alexandria database", "space_group": "P2_1/m", "cell": {"a": 7.219, "b": 3.651, "c": 7.47, "beta": 94.09}, "sites": [["Nb", "2e", 0.029, 0.25, 0.1493], ["Nb", "2e", 0.2538, 0.25, 0.7543], ["Nb", "2e", 0.4678, 0.25, 0.3515], ["In", "2e", 0.8429, 0.25, 0.5509], ["Sn", "2e", 0.6669, 0.25, 0.9389]]}}, "values": {"formation_energy_eV_per_atom": -0.126, "energy_above_hull_meV_per_atom": 70, "cohesive_energy_eV_per_atom": 5.12, "band_gap_eV": 0.0, "states_at_fermi_level_per_eV_per_atom": 0.48, "unenhanced_sommerfeld_coefficient_mJ_per_K2_per_mol_of_atoms": 1.13, "density_g_per_cm3": 8.79, "volume_Å3_per_atom": 19.36, "magnetic_order": "none", "formation_energy_with_spin_orbit_eV_per_atom": -0.129, "band_gap_with_spin_orbit_eV": 0.0, "states_at_fermi_level_with_spin_orbit_per_eV_per_atom": 0.48, "dimensions_of_bonding": 3, "is_polar": false, "nearest_neighbours_Å": {"Nb–Nb": 2.85, "Nb–Sn": 2.93, "Nb–In": 2.95}, "neighbours": {"Nb1": "6 Nb (4 at 2.86 to 2.89 and 2 at 3.37 to 3.45 Å), 3 Sn (1 at 2.94 and 2 at 2.95 Å) and 3 In (2 at 2.97 and 1 at 3.34 Å)", "Nb2": "6 Nb (2 at 2.85, 2 at 2.86 and 2 at 3.45 Å), 3 Sn (2 at 2.94 and 1 at 3.18 Å) and 3 In (2 at 2.95 and 1 at 3.22 Å)", "Nb3": "6 Nb (4 at 2.85 to 2.89 and 2 at 3.37 to 3.45 Å), 3 Sn (2 at 2.93 and 1 at 3.45 Å) and 3 In (1 at 2.99 and 2 at 3.01 Å)", "In": "9 Nb at 2.95 to 3.34 Å, 2 In at 3.03 Å and 1 Sn at 3.23 Å", "Sn": "9 Nb at 2.93 to 3.45 Å, 2 Sn at 3.19 Å and 1 In at 3.23 Å"}, "lowest_mixture_of_other_formulas": [{"formula": "Nb3Sn", "space_group": "Pm-3n", "share_of_atoms": 0.654, "formation_energy_eV_per_atom": -0.226, "structure_is_from": "the Materials Project"}, {"formula": "Nb2In5", "space_group": "P4/mbm", "share_of_atoms": 0.255, "formation_energy_eV_per_atom": -0.135, "structure_is_by_analogy": true}, {"formula": "Nb2InSn2", "space_group": "Cmce", "share_of_atoms": 0.091, "formation_energy_eV_per_atom": -0.152, "structure_is_by_analogy": true}], "energy_above_that_mixture_meV_per_atom": 70}, "notes_on_the_results": {"notes": ["No lower state came from starting with parallel or opposed spins."]}, "run_times": {"relaxation_and_ground_state": ["The learned potential PET-MAD, first guess at the structure, which DFT may not use (10 atoms): 18 s on 4 vCPUs (AMD EPYC).", "r²SCAN single point, 4 runs (10 atoms): from 11 s to 14 s (both of those: 192 k-points, light settings) on 4 vCPUs, summing to 52 s.", "r²SCAN single point, 9 runs: from 8 s (10 atoms, 180 k-points, spin-polarised, light settings) to 27 s (20 atoms, 96 k-points, spin-polarised, light settings) on 16 vCPUs (AMD EPYC), summing to 2.0 min.", "r²SCAN relaxation (10 atoms, 192 k-points, 7 steps): 16 s on 16 vCPUs (AMD EPYC).", "r²SCAN single point with band energies (10 atoms, 224 k-points, bands at 336 k-points): 14 s on 16 vCPUs (AMD EPYC).", "r²SCAN single point with density of states (10 atoms, 96 k-points, 768-point k-mesh for the density of states): 9 s on 16 vCPUs (AMD EPYC).", "r²SCAN+SOC single point with density of states (10 atoms, 96 k-points, 768-point k-mesh for the density of states): 37 s on 16 vCPUs (AMD EPYC).", "Together these used 57 vCPU-minutes."]}}